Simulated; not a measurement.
{"formula": "Cs5BiMo4O16", "space_group": "C2/c", "property": "refractive index and optical absorption", "method": {"name": "r²SCAN with spin–orbit coupling, by independent particles, with the shift that would give HSE06's gap without the coupling, and without excitons, local fields or phonons", "program": "dft", "known_error": "In our tests it missed 15 measured gaps of compounds of Tl, Pb or Bi by 0.4 eV on average, mostly too low, and eight refractive indices were 4% too high."}, "notes": ["Each transition is smeared by 0.1 eV, which limits how well an onset is placed.", "The onsets share the error of HSE06's gap. In our tests on 35 oxides of early transition metals to which it gave over 4 eV, HSE06's gap was always wider than the measured one, mostly an edge of absorption, by 1.0 eV on average.", "The remaining notes are on the crystal's structure and ground state.", "With spin–orbit coupling a gap in r²SCAN is usually too narrow, so it needn't be nearer the real one than the gap without."], "caution": "The crystal's structure or ground state is in some doubt; see the notes after the results.", "structure": {"cell": {"a": 8.393, "b": 25.449, "c": 10.475, "beta": 109.98}, "sites": [["Cs", "4e", 0, 0.0606, 0.25], ["Cs", "8f", 0.1106, 0.4405, 0.9434], ["Cs", "8f", 0.121, 0.1879, 0.948], ["Bi", "4e", 0, 0.3043, 0.25], ["Mo", "8f", 0.2094, 0.3122, 0.6386], ["Mo", "8f", 0.2247, 0.0725, 0.6468], ["O", "8f", 0.0027, 0.0753, 0.5799], ["O", "8f", 0.0268, 0.31, 0.4829], ["O", "8f", 0.1084, 0.1792, 0.4024], ["O", "8f", 0.1918, 0.363, 0.7453], ["O", "8f", 0.1893, 0.3658, 0.2648], ["O", "8f", 0.1996, 0.4388, 0.4862], ["O", "8f", 0.2119, 0.4809, 0.2419], ["O", "8f", 0.2284, 0.2511, 0.727]], "relaxed_in": "r²SCAN", "starting_structure": "a calculated one from the Materials Project"}, "values": {"refractive_index_at_long_wavelengths": 1.88, "electronic_permittivity": 3.55, "refractive_index_at_589_nm": 1.93, "refractive_index_at_589_nm_by_polarisation": {"along b": 1.92, "at 6° from a": 1.93, "nearly perpendicular to the ab plane": 1.94}, "birefringence_at_long_wavelengths": 0.014, "birefringence_at_589_nm": 0.016, "abbe_number": 28, "onset_of_direct_absorption_at_1_per_μm_eV": 4.44, "onset_above_band_gap_eV": 0.01, "onset_of_direct_absorption_at_10_per_μm_eV": 4.51, "direct_absorption_at_589_nm_per_μm": 0, "efficiency_of_an_ideal_solar_cell_0.5_μm_thick_by_direct_absorption_percent": 0.0}, "ground_state": {"method": "r²SCAN", "program": "dft", "energy_above_hull_meV_per_atom": 0, "magnetic_order": "none"}, "notes_on_the_results": {"notes": ["Every transition is moved up by 0.85 eV, which without the coupling would make the least direct gap 4.87 eV, as in HSE06. The coupling narrows r²SCAN's least direct gap by 0.43 eV, to 3.59 eV, which the shift makes 4.44 eV. It narrows r²SCAN's band gap by 0.45 eV, and the same change turns the 4.87 eV in HSE06 into 4.42 eV.", "All polarisations reach 1 per μm together, at 4.44 eV.", "Up to 11 eV, the mean ε₂, smoothed by 0.1 eV, has peaks of 0.96 at 4.6 eV, 4.8 at 6.4 eV, 4.8 at 8.9 eV and 3.6 at 10.7 eV.", "Without the coupling, by the same functional and shift, absorption would reach 1 per μm at 4.87 eV, which is at its band gap of 4.87 eV; the spread between polarisations would be 0.43 eV; the index at 589 nm would be 1.92; the Abbe number would be 29.6; a film's efficiency would be 0.0%.", "The remaining notes are on the crystal's structure and ground state.", "The ground state's band edges weren't searched for again with spin–orbit coupling, so its gap with that may be too wide.", "Without spin–orbit coupling, a wide gap in r²SCAN of an oxide of Bi is typically within about 10% of the measured edge of absorption."]}, "run_times": {"this_property": ["r²SCAN single point (52 atoms, 10 k-points): 12 s on 16 vCPUs (AMD EPYC).", "HSE06 single point with band energies (52 atoms, 6 k-points, bands at 4 k-points): 47 s on 32 vCPUs (AMD EPYC).", "r²SCAN+SOC single point with band energies (52 atoms, 10 k-points, with a search for the band edges over many further k-points): 86 s on 16 vCPUs (AMD EPYC).", "r²SCAN+SOC single point with independent-particle optics (52 atoms, 10 k-points, 80-point k-mesh for the optics, 904 bands): 17 min on 16 vCPUs (AMD EPYC).", "r²SCAN single point with independent-particle optics, 2 runs (52 atoms, 452 bands): 2.4 min (10 k-points, 80-point k-mesh for the optics) and 2.5 min (20 k-points, k·p interpolation between the k-points) on 16 vCPUs (AMD EPYC).", "Together these used 6.7 vCPU-hours."]}}